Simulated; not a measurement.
{"formula": "MnCO3", "space_group": "R-3c", "property": "the elastic constants, and the bulk, shear and Young's moduli", "method": {"name": "small strains, starting from the crystal as relaxed in BEEF-vdW", "program": "VASP 6.6.1", "run_in": "BEEF-vdW", "as_run": ["VASP strained the relaxed crystal, in BEEF-vdW."], "by_quantity": ["bulk modulus: BEEF-vdW, Hill's mean"], "in_general": "The cell is strained slightly along each independent direction, its atoms are relaxed, and the elastic constants are read from the stresses, in the ground state's own method and magnetic order. The moduli are Hill's means for a dense polycrystal at 0 K. They say how a perfect crystal gives at first, and nothing of when it yields or breaks. Our DFT code, VASP or ABINIT gives the forces and stresses, and our own scripts fit the constants to them. Outside our DFT code they also relax the atoms, and they correct VASP's stress for its cutoff."}, "notes": ["VASP strained the relaxed crystal, in BEEF-vdW."], "structure": {"cell": {"a": 4.838, "c": 16.014}, "sites": [["Mn", "6b", 0, 0, 0], ["C", "6a", 0, 0, 0.25], ["O", "18e", 0.2678, 0, 0.25]], "relaxed_in": "BEEF-vdW", "starting_structure": "a measured one from the Crystallography Open Database"}, "values": {"bulk_modulus_in_GPa": 90, "shear_modulus_in_GPa": 41, "Young's_modulus_in_GPa": 106}, "notes_on_the_results": {"notes": ["Elastic constants in GPa (atoms relaxed under strains of about 1%, x along a and y in the plane of a and b): C₁₁ = 181, C₁₂ = 75.8, C₁₃ = 56.3, C₃₃ = 108, C₄₄ = 33.6, C₁₄ = 10.4.", "A polycrystal, by Hill's mean: bulk modulus 90.3 GPa, shear modulus 40.6 GPa, Young's modulus 106 GPa, Poisson's ratio 0.30."]}, "run_times": {"this_calculation": ["The learned potential PET-OMat, finite-difference Hessian to precondition DFT's relaxation, 5 runs (10 atoms): 9 to 11 s each on 4 vCPUs (AMD EPYC), summing to 51 s.", "VASP, BEEF-vdW relaxation in a fixed cell for the elastic constants, 5 runs (10 atoms, 196 k-points, spin-polarised): from 1.9 min (2 steps) to 8.4 min (4 steps) on 16 vCPUs, summing to 29 min.", "Together these used 7.8 vCPU-hours."]}}